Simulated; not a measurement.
{"formula": "KPb2CrBr8", "space_group": "P2/m", "property": "band gap", "method": {"name": "HSE06, without phonons or spin–orbit coupling, but for the values that name the coupling", "program": "dft", "known_error": "In our tests on 44 magnetic insulators of 3d metals, HSE06 missed the measured gap, mostly an edge of absorption, by 0.7 eV on average, and was usually too wide."}, "notes": ["Whether the gap is direct is judged in the zone of the magnetic cell, which is twice as large as the crystal's primitive cell and folds its bands.", "That is with the moments along c, and is only an estimate, since a magnet's band edges may be other states in the two methods.", "The remaining notes are on the crystal's structure and ground state.", "r²SCAN+U+rVV10 can choose the wrong magnetic order, or give one to a crystal that really has none."], "structure": {"cell": {"a": 6.547, "b": 8.798, "c": 6.882, "beta": 91.34}, "sites": [["K", "1a", 0, 0, 0], ["Pb", "2l", 0.5, 0.2612, 0.5], ["Cr", "1b", 0, 0.5, 0], ["Br", "2m", 0.2599, 0, 0.6274], ["Br", "2n", 0.2045, 0.5, 0.6889], ["Br", "4o", 0.2355, 0.2966, 0.1359]], "relaxed_in": "r²SCAN+U+rVV10 (U = 1 eV on Cr)", "starting_structure": "a calculated one from the Alexandria database"}, "values": {"band_gap_eV": 2.3, "gap_type": "indirect, but nearly direct", "least_direct_gap_eV": 2.32, "band_gap_with_spin_orbit_eV": 2.22, "sizes_of_the_largest_moments_within_atomic_spheres_μB": {"Cr": 2.94}}, "ground_state": {"method": "r²SCAN+U+rVV10", "program": "dft", "energy_above_hull_meV_per_atom": 96, "band_gap_eV": 1.62, "band_gap_with_spin_orbit_eV": 1.53, "magnetic_order": "antiferromagnetic"}, "notes_on_the_results": {"notes": ["The gap with spin–orbit coupling is HSE06's, less the 0.08 eV that the coupling takes from the gap in r²SCAN+U+rVV10 on this structure."]}, "run_times": {"this_property": ["HSE06 single point with band energies (24 atoms, 12 k-points, bands at 6 k-points, spin-polarised): 57 s on 32 vCPUs (Intel Xeon)."]}}